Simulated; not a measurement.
{"formula": "Tl2IrBr2F4", "space_group": "C2/m", "property": "magnetic ordering temperature, exchange couplings and magnons", "method": {"name": "r²SCAN+rVV10 fit to collinear orders' energies, with a classical Monte Carlo", "program": "The DFT code and UppASD 6.0.2", "known_error": "On insulators in our tests, it came within a quarter of the measured ordering temperature for 8 of 17, and was mostly too high."}, "notes": ["These values belong to the calculated collinear order, which may well not be the real one, and another order would have others.", "The couplings are from the energies of collinear orders, with the relaxed crystal held. 18 runs were made, in cells of up to 36 atoms. The k-meshes have 30 to 64 points.", "The Curie–Weiss temperature is much rougher than an ordering temperature, and can have the wrong sign where couplings compete.", "A coupling's neighbours are the number of such pairs that an atom of its first site has, on average.", "With the same couplings, quantum spins S would have mean-field and Curie–Weiss temperatures (S + 1)/S times as large as these classical ones.", "The values leave out spin–orbit coupling.", "The remaining notes are on the crystal's structure and ground state.", "Without a U, the gap in r²SCAN+rVV10 of a compound with moments on an open d shell can be several times too narrow.", "The magnetic orders were compared without spin–orbit coupling, which is strong on Ir, and can change which is lowest.", "r²SCAN+rVV10 can choose the wrong magnetic order, or give one to a crystal that really has none."], "caution": "The crystal's structure or ground state is in some doubt; see the notes after the results.", "values": {"curie_temperature_K": 1.9, "mean_field_temperature_K": 2.8, "curie_weiss_temperature_K": 2.8, "model_keeps_the_order": true, "magnon_bandwidth_meV": 2.5, "spin_wave_stiffness_meV_Å2": 5.9, "exchange_stiffness_pJ_per_m": 0.01, "mean_spins_with_what_they_induce_μB": {"Ir": 1.0}, "chief_couplings": [{"pair": "Ir–Ir", "distance_Å": 5.01, "neighbours": 2, "J_meV": 0.19}, {"pair": "Ir–Ir", "distance_Å": 6.37, "neighbours": 2, "J_meV": 0.02}, {"pair": "Ir–Ir", "distance_Å": 6.64, "neighbours": 4, "J_meV": 0.02}, {"pair": "Ir–Ir", "distance_Å": 8.11, "neighbours": 4, "J_meV": 0.0}, {"pair": "Ir–Ir", "distance_Å": 8.2, "neighbours": 4, "J_meV": -0.02}, {"pair": "Ir–Ir", "distance_Å": 8.44, "neighbours": 4, "J_meV": 0.07}]}, "structure": {"cell": {"a": 11.644, "b": 6.371, "c": 5.015, "beta": 91.93}, "sites": [["Tl", "4i", 0.3707, 0, 0.2901], ["Ir", "2a", 0, 0, 0], ["Br", "4i", 0.1878, 0, 0.78], ["F", "8j", 0.0589, 0.2229, 0.2291]], "relaxed_in": "r²SCAN+rVV10", "starting_structure": "a calculated one from the Alexandria database"}, "ground_state": {"method": "r²SCAN+rVV10", "program": "dft", "energy_above_hull_meV_per_atom": 44, "magnetic_order": "ferromagnetic", "kind_of_order_is_decided_in_this_method": false}, "notes_on_the_results": {"notes": ["They are fitted to E = −Σ J e·e over pairs of unit vectors, so a positive J favours parallel spins. There are 6 couplings, out to 8.4 Å, which take in those of longer bonds. The fit misses the energies by 0.00 meV per spin, where those energies span 0.60 meV per spin.", "All of one atom's couplings add up to: Ir +0.73 meV.", "In the model this order is stable against every small turn, so no spiral, canting or other order lies lower.", "The magnons are from linear spin-wave theory without anisotropy. Their stiffness is the geometric mean of three principal values that run from 1.6 to 24 meV Å².", "The remaining notes are on the crystal's structure and ground state.", "The magnetic order is undecided, since the lowest states are too close to rank with confidence.", "The gap depends on the order: in r²SCAN+rVV10 and on the same k-points, another state, with opposed spins and no net moment, has a gap that is 0.10 eV wider."]}, "run_times": {"this_property": ["r²SCAN+rVV10 single point, 18 runs (spin-polarised): from 7 s (18 atoms, 60 k-points) to 54 s (36 atoms, 36 k-points) on 16 vCPUs, summing to 7.2 min.", "UppASD, classical Heisenberg Monte Carlo temperature scan with the model's ground state and spin waves (1 spin and 10 couplings per cell, supercells of some thousands of spins): 27 s on 16 vCPUs (AMD EPYC).", "Together these used 2.1 vCPU-hours."]}}